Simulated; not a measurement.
{"formula": "C8H16Br2CuN8O2", "space_group": "P2_1/c", "property": "refractive index and optical absorption", "method": {"name": "r²SCAN+rVV10 by independent particles, moved to HSE06's gap, without excitons, local fields, phonons or spin–orbit coupling", "program": "dft", "known_error": "We have no test on magnets, and in our tests on 54 other crystals with direct gaps over 1.2 eV, it missed the refractive index measured below the gap by 3% on average."}, "notes": ["In a magnet one shift for all transitions is crude, and those within an ion's own shell, which colour many such crystals, are missing. Local fields, which are strong in a molecule or a molecular ion, would lower the index most along its bonds, and can halve the birefringence, though they hardly changed a carbonate's.", "The onsets share the error of HSE06's gap. In our tests on nine magnetic oxides of copper, HSE06's gap was always wider than the measured one, by 1.4 eV on average.", "Coordinates of k are in the reciprocal axes of the conventional cell.", "The remaining notes are on the crystal's structure and ground state.", "Without a U, the gap in r²SCAN+rVV10 of a compound with moments on an open d shell can be several times too narrow.", "r²SCAN+rVV10 can choose the wrong magnetic order, or give one to a crystal that really has none."], "caution": "The crystal's structure or ground state is in some doubt; see the notes after the results.", "values": {"refractive_index_at_long_wavelengths": 1.69, "electronic_permittivity": 2.87, "refractive_index_at_589_nm": 1.73, "refractive_index_at_589_nm_by_polarisation": {"along b": 1.68, "at 26° from c": 1.72, "at 42° from a": 1.78}, "birefringence_at_long_wavelengths": 0.084, "birefringence_at_589_nm": 0.104, "abbe_number": 25, "onset_of_direct_absorption_at_1_per_μm_eV": 3.17, "onset_above_band_gap_eV": 0.19, "onset_of_direct_absorption_at_10_per_μm_eV": 4.29, "direct_absorption_at_589_nm_per_μm": 0, "efficiency_of_an_ideal_solar_cell_0.5_μm_thick_by_direct_absorption_percent": 2.3}, "structure": {"cell": {"a": 10.743, "b": 8.287, "c": 8.877, "beta": 105.77}, "sites": [["Cu", "2a", 0, 0, 0], ["C", "4e", 0.1375, 0.0128, 0.3431], ["C", "4e", 0.2135, 0.5435, 0.1323], ["C", "4e", 0.3321, 0.6503, 0.1747], ["C", "4e", 0.4872, 0.2194, 0.4118], ["O", "4e", 0.4022, 0.6192, 0.0648], ["N", "4e", 0.0142, 0.6945, 0.7794], ["N", "4e", 0.0587, 0.5621, 0.7227], ["N", "4e", 0.0622, 0.702, 0.9284], ["N", "4e", 0.139, 0.5717, 0.9708], ["H", "4e", 0.1514, 0.5677, 0.2083], ["H", "4e", 0.1887, 0.1243, 0.3417], ["H", "4e", 0.2392, 0.0842, 0.6403], ["H", "4e", 0.3044, 0.7217, 0.6716], ["H", "4e", 0.3883, 0.6201, 0.2944], ["H", "4e", 0.4183, 0.1955, 0.2977], ["H", "4e", 0.442, 0.1907, 0.5043], ["H", "4e", 0.4852, 0.6526, 0.5816], ["Br", "4e", 0.2226, 0.0857, 0.0165]], "relaxed_in": "r²SCAN+rVV10", "starting_structure": "a measured one from the Crystallography Open Database"}, "ground_state": {"method": "r²SCAN+rVV10", "program": "dft", "energy_above_hull_meV_per_atom": 323, "magnetic_order": "ferromagnetic", "kind_of_order_is_decided_in_this_method": false}, "notes_on_the_results": {"notes": ["Every transition is moved up by 1.49 eV, which makes the least direct gap 3.16 eV, as in HSE06. The band gap in HSE06 is 2.99 eV, and without a phonon or the flip of a spin nothing is absorbed between the two.", "The transition across r²SCAN+rVV10's least direct gap, at the zone-boundary point k = (0.5, 0, 0), is forbidden or nearly so: its Kane energy 2|p|²/m is under 0.01 eV. The first transition at that point whose mean Kane energy is 1 eV or more lies 1.24 eV higher.", "Some polarisation reaches 1 per μm at 3.16 eV, and each has done so by 3.57 eV. But they don't all reach it at once until 3.85 eV.", "Up to 10 eV, the mean ε₂, smoothed by 0.1 eV, has 7 peaks, of which the lowest in energy and the most prominent are 0.26 at 3.8 eV, 2.7 at 4.4 eV, 1.1 at 6.5 eV and 2.4 at 8.3 eV.", "Sunlight (AM1.5G) offers 1.9 mA/cm² above the band gap of 2.99 eV, of which a film 500 nm thick on a mirror, with no reflection at its front, absorbs 0.9 by direct transitions. With only the radiative loss of a perfect absorber with that gap, a film's efficiency would be 2.3%.", "The remaining notes are on the crystal's structure and ground state.", "The magnetic order is undecided, since the lowest states are too close to rank with confidence."]}, "run_times": {"this_property": ["HSE06 single point with band energies (74 atoms, 12 k-points, bands at 8 k-points, spin-polarised): 2.1 min on 32 vCPUs (Intel Xeon).", "r²SCAN+rVV10 single point with independent-particle optics (74 atoms, 60 k-points, 30-point k-mesh for the optics, 316 bands, k·p interpolation between the k-points, spin-polarised): 2.3 min on 16 vCPUs (Intel Xeon).", "r²SCAN+rVV10 single point with independent-particle optics (74 atoms, 60 k-points, 1 k-point for the optics, 96 empty bands, spin-polarised): 2.6 min on 16 vCPUs (Intel Xeon).", "Together these used 2.4 vCPU-hours."]}}